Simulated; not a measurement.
{"formula": "Bi12GaO20", "space_group": "I23", "property": "plasma frequency and Fermi velocity", "method": {"name": "r²SCAN", "program": "The DFT code and BoltzTraP2 26.3.1", "known_error": "In our tests on 28 metals, its plasma frequencies missed the measured ones by 13% in the median and were mostly too high, most of all in the magnets Fe and FeSn, at 1.7 and 2.6 times the measured."}, "notes": ["BoltzTraP2 interpolated the bands from 35 irreducible k-points. The sums over the Fermi surface are at 300 K, without spin–orbit coupling. The plasma frequency is Drude's, unscreened. All electrons are taken to have one mean free path λ, which isn't calculated. Correlations that make electrons heavier are left out."], "caution": "The crystal's structure or ground state is in some doubt; see the notes after the results.", "values": {"plasma_frequency_eV": 1.05, "rms_fermi_velocity_1e5_m_per_s": 1.29, "resistivity_times_mean_free_path_1e-16_ohm_m2": 60.3}, "structure": {"cell": {"a": 10.127}, "sites": [["Bi", "24f", 0.0109, 0.1747, 0.3162], ["Ga", "2a", 0, 0, 0], ["O", "8c", 0.1902, 0.1902, 0.1902], ["O", "8c", 0.3936, 0.3936, 0.3936], ["O", "24f", 0.0151, 0.3663, 0.7505]], "relaxed_in": "r²SCAN", "starting_structure": "a calculated one from the Open Quantum Materials Database"}, "ground_state": {"method": "r²SCAN", "program": "dft", "energy_above_hull_meV_per_atom": 23, "magnetic_order": "none"}, "notes_on_the_results": {"notes": ["On their own k-mesh, these sums have 0.40 states per eV and atom at the Fermi level.", "The remaining notes are on the crystal's structure and ground state.", "The ground state's Fermi level lies about 0.1 eV below a gap of about 2.8 eV, with 1 hole between them for every 33 atoms. A functional without exact exchange, or a high symmetry, can spread out a carrier that the real crystal traps."]}, "run_times": {"this_property": ["r²SCAN single point with band energies, 3 runs (33 atoms, 5×5×5 k-mesh): from 18 s (bands at 18 k-points) to 3.4 min (bands at 320 k-points) on 16 vCPUs (AMD EPYC), summing to 4.2 min.", "BoltzTraP2, band interpolation and Boltzmann transport, 2 runs (33 atoms, 8 bands): 3 s (18 irreducible k-points) and 3 s (35 irreducible k-points) on 4 vCPUs (AMD EPYC).", "Together these used 67 vCPU-minutes."]}}